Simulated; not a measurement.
{"formula": "Y3Au3Bi4", "space_group": "I-43d", "property": "point defect", "of": {"defect": "Mg on Y's site"}, "method": {"name": "HSE06 supercell at one k-point, with the atoms held where r²SCAN+rVV10 left them after a search in PBEsol, and corrected for its size", "program": "VASP 6.6.1, with our DFT code for the band gap and the permittivities, and pydefect 0.10.1 for the correction"}, "notes": ["Charges from +1 to −1 were calculated, in a supercell of 60 atoms whose images lie 10.1 Å apart. There, at one mean-value k-point, away from Γ, VASP relaxed eight defect structures with PBEsol, and then, with r²SCAN+rVV10, the best at each charge that the defect held. A relaxation stops, often at its first step in the second functional, once it is predicted to gain under 4 meV more in the first or 8 meV in the second, and that gain is counted. One that runs out of steps may have up to 50 meV left. The size correction (after Kumagai and Oba) uses a static permittivity of 38.", "Only the nearest neighbours are listed, so longer bonds may be left out.", "A shallow level's depth isn't the hybrid's own, since the model takes its mass and permittivity from the study in r²SCAN.", "The remaining notes are on the crystal's structure and ground state.", "Without spin–orbit coupling, the gap in r²SCAN+rVV10 of a compound of Pb, Bi or Po can be far wider than the real one, as it is in PbTe and Bi₂Te₃.", "With spin–orbit coupling a gap in r²SCAN+rVV10 is usually too narrow, so it needn't be nearer the real one than the gap without."], "caution": "Some of these results are doubtful; see the notes after them.", "structure": {"cell": {"a": 10.061}, "sites": [["Y", "12a", 0.375, 0, 0.25], ["Au", "12b", 0.875, 0, 0.25], ["Bi", "16c", 0.0904, 0.0904, 0.0904]], "relaxed_in": "r²SCAN+rVV10", "starting_structure": "a calculated one from the Alexandria database"}, "values": {"host_band_gap_eV": 0.74, "stable_charges": [0, -1], "transition_levels": [{"charges": "0/-1", "above_valence_band_eV": 0.0, "below_conduction_band_eV": 0.74, "kind": "shallow acceptor"}]}, "ground_state": {"method": "r²SCAN+rVV10", "program": "our DFT code", "energy_above_hull_meV_per_atom": 0, "magnetic_order": "none"}, "notes_on_the_results": {"notes": ["VASP then ran HSE06 on two of the defect's structures and on the perfect cell, with the atoms held. Those are the states that were stable in r²SCAN or might become so, and the hybrid hasn't tested any other charge. The valence-band top is the perfect cell's highest level, moved by r²SCAN's step from its k-point to the true top, and the gap of 0.7 eV is HSE06's by our DFT code. These values leave out spin–orbit coupling, which narrows the ground state's gap by 0.18 eV.", "As the Fermi level rises through the gap, the defect's charge goes from 0 to −1. (0/−1) is shallow: no deeper state of its hole was found, and a hydrogen-like model with a calculated band mass of 0.72 free-electron masses binds it by under 0.01 eV. No positive state was found to be stable in the gap.", "Counting from the valence-band top, the study from r²SCAN+rVV10's energies, in the same gap, has (0/−1) shallow, under 0.01 eV from the valence-band top by a hydrogen-like model.", "At a charge of −1, it has 4 Au at 2.96 to 3.02 Å and 8 Bi at 3.39 to 3.60 Å, where Y had 4 Au at 3.08 Å and 8 Bi at 3.41 to 3.56 Å.", "In HSE06 some of the charge is in a band at a charge of 0, so that state is left out.", "These further numbers aren't settled. A state at a charge of 0 isn't counted, since some of the charge is in a band. If it is counted, then by HSE06's own states, at 0 and −1, (0/−1) lies 0.08 eV above the valence-band top. The energy of so spread a hole depends on the cell. At its one k-point, the perfect crystal's highest filled level lies 0.14 eV below the valence-band top, and the hole gains up to 0.09 eV by exchange with itself.", "The remaining notes are on the crystal's structure and ground state.", "The ground state's band edges weren't searched for again with spin–orbit coupling, so its gap with that may be too wide."], "on_the_method": {"known_error": "Only two deep acceptors' levels were checked, which were 0.06 and 0.13 eV deeper than measured."}}, "run_times": {"this_property": ["Our DFT code, r²SCAN single point, 2 runs (20 atoms): 17 s (3×3×3 k-mesh) and 31 s (5×5×5 k-mesh) on 4 vCPUs (AMD EPYC).", "Our DFT code, r²SCAN single point with band energies, 3 runs (20 atoms, 4×4×4 k-mesh): from 13 s (bands at 20 k-points) to 18 s (bands at 19 k-points) on 16 vCPUs (AMD EPYC), summing to 47 s.", "Our DFT code, r²SCAN single point with band energies (20 atoms, 32 k-points, bands at 4 k-points): 23 s on 4 vCPUs (AMD EPYC).", "Our DFT code, HSE06 single point with band energies (20 atoms, 3×3×3 k-mesh, bands at 3 k-points): 2.8 min on 16 vCPUs (AMD EPYC).", "Our DFT code, r²SCAN DFPT Γ-point phonons, permittivity and Born charges with their ground state (20 atoms, 5×5×5 k-mesh, further k-points of its own for the field's response): 4.3 min on 16 vCPUs (AMD EPYC).", "pydefect, finite-size charge corrections, 8 runs: 2 to 3 s each on 4 vCPUs (AMD EPYC), summing to 23 s.", "Its runs, timed or not, include those on the perfect crystal, and the semilocal search for the defect's structures."]}}